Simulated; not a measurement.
{"formula": "K2AgI4", "space_group": "P2_1/m", "property": "Bader charges", "method": {"name": "r²SCAN+rVV10, with Bader's analysis of the density", "program": "our DFT code", "known_error": "In our tests on over 100 crystals, our DFT code's and VASP's mean charges of an element differed by 0.01 e in the median, and by about 0.3 e at most, in perchlorates, where our DFT code's match a calculation with all the electrons."}, "notes": ["Sites are numbered by element in the order of the structure's list, and are given only where an element's atoms differ by 0.05 e or more.", "A Bader charge is not an oxidation state: in a salt it's usually smaller, and in an alloy it also counts how the atoms share the space.", "Our own script averages the atoms' charges, and gives any maximum of the density on a bond between two like atoms of a non-metal or metalloid to those atoms.", "Electrons between the atoms, as in an electride, count as an atom's unless the density has a maximum there.", "The values leave out spin–orbit coupling."], "caution": "The crystal's structure or ground state is in some doubt; see the notes after the results.", "structure": {"cell": {"a": 8.38, "b": 6.675, "c": 9.998, "beta": 107.41}, "sites": [["K", "2e", 0.2288, 0.25, 0.4337], ["K", "2e", 0.2338, 0.25, 0.9323], ["Ag", "2e", 0.7831, 0.25, 0.8217], ["I", "2e", 0.9225, 0.25, 0.1076], ["I", "2e", 0.9168, 0.25, 0.6023], ["I", "4f", 0.4898, 0.5066, 0.7474]], "relaxed_in": "r²SCAN+rVV10", "starting_structure": "a calculated one from the Alexandria database"}, "values": {"mean_charges_e": {"K": 0.84, "Ag": 0.3, "I": -0.49}, "charges_of_unlike_sites_e": {"I1": -0.63, "I2": -0.63, "I3": -0.36}, "mean_basin_volumes_Å3": {"K": 22.2, "Ag": 23.3, "I": 49.7}}, "ground_state": {"method": "r²SCAN+rVV10", "program": "our DFT code", "energy_above_hull_meV_per_atom": 36, "magnetic_order": "none"}, "notes_on_the_results": {"notes": ["The remaining notes are on the crystal's structure and ground state.", "By the formula's charges, there are holes on its Ag or its anions, which r²SCAN+rVV10 may spread too far. So the real crystal may have moments or a gap, as most other salts with such holes do in our calculations."]}, "run_times": {"this_property": ["Our DFT code, r²SCAN+rVV10 single point with Bader charges (14 atoms, 160 k-points): 27 s on 16 vCPUs (Intel Xeon)."]}}